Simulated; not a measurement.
{"formula": "MnF2", "space_group": "P4_2/mnm", "property": "the optical frequencies, with the atoms that move in each", "method": {"name": "lattice dynamics at Γ, starting from the crystal as relaxed in PBE0", "program": "our DFT code", "run_in": "PBE0", "as_run": ["Our DFT code calculated the vibrations at Γ by perturbation theory in PBE0, for the relaxed crystal, in its magnetic order."], "in_general": "The harmonic frequencies at the zone centre of the primitive cell are calculated in the ground state's own method and magnetic order, for a metal or an insulator. They leave out the longitudinal shift, anharmonicity and the rest of the zone, so they can't show that a crystal is stable. Against 15 or more crystals' measurements, r²SCAN's and HSE06's highest frequency was typically 2 or 3% off, more if soft. Our DFT code gives the force constants, or VASP the forces on displaced atoms, from which our own scripts take them. The scripts impose the crystal's symmetry and the acoustic sum rule, and find the modes."}, "values": {"lowest_optical_vibration_at_Γ_in_cm⁻¹": 67, "highest_vibration_at_Γ_without_the_longitudinal_shift_in_cm⁻¹": 472}, "structure": {"cell": {"a": 4.899, "c": 3.31}, "sites": [["Mn", "2a", 0, 0, 0], ["F", "4f", 0.3046, 0.3046, 0]], "relaxed_in": "PBE0", "starting_structure": "a measured one from the Crystallography Open Database"}, "notes_on_the_results": {"notes": ["Our DFT code calculated the vibrations at Γ by perturbation theory in PBE0, for the relaxed crystal, in its magnetic order.", "Optical vibrations at Γ in cm⁻¹, each with the element that has the largest share of its kinetic energy: 67 (100% F), 120 (78% Mn), 159 (×2, 73% F), 228 (100% F), 228 (×2, 100% F), 252 (×2, 98% Mn), 272 (59% F), 313 (78% F), 320 (100% F), 344 (×2, 84% F), 472 (100% F). In a polar crystal these are the transverse frequencies.", "Each element's frequency in cm⁻¹, if one of its atoms moved in every primitive cell, all in step, with the other atoms held, as a root mean square over sites and directions: Mn 200 and F 266. That leaves out the forces between an atom and its own copies, the nearest 3.3 Å away, so an atom that moved alone could be far faster. The root mean square of all the frequencies at Γ, with the three acoustic ones as zero, is 246 cm⁻¹."]}, "run_times": {"this_calculation": ["Our DFT code, PBE0 DFPT Γ-point phonons with their ground state (6 atoms, 175 k-points, spin-polarised): 6.9 min on 32 vCPUs (AMD EPYC)."]}}